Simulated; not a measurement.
{"formula": "Sc2GaBi", "space_group": "Cmcm", "property": "electric field gradients and quadrupole couplings", "method": {"name": "r²SCAN", "program": "dft", "known_error": "In our tests on 74 crystals, 83 quadrupole couplings of various elements lay typically 10% from the measured ones, and within 25% four times in five, though small ones can be far off."}, "notes": ["The gradients are for atoms at rest. Vzz is the tensor's principal value of largest size. A coupling is the size of eQVzz/h, for the isotope's tabulated quadrupole moment Q (Stone, IAEA, INDC(NDS)-0833, 2021, and for Bi arXiv:2503.19488). A site's number counts its element's sites in the structure's order. The gradients are calculated with harder PAW data than usual, which can change the gradients at elements other than Bi by about a tenth.", "Spin–orbit coupling is left out, which can move the gradients at and beside Bi. In our tests it moved some heavy elements' by next to nothing, and Bi's in Bi₂Se₃ by over half."], "caution": "Some of these results are doubtful; see the notes after them.", "structure": {"cell": {"a": 4.213, "b": 22.079, "c": 4.059}, "sites": [["Sc", "4c", 0, 0.0569, 0.25], ["Sc", "4c", 0, 0.3286, 0.25], ["Ga", "4c", 0, 0.4626, 0.25], ["Bi", "4c", 0, 0.1893, 0.25]], "relaxed_in": "r²SCAN", "starting_structure": "a calculated one from the Alexandria database"}, "values": {"sites": {"Sc1": {"Vzz_1e21_V_per_m2": -0.95, "asymmetry": 0.85, "isotope": "45Sc", "quadrupole_coupling_size_MHz": 5.04, "highest_NQR_line_MHz": 0.996}, "Sc2": {"Vzz_1e21_V_per_m2": 1.04, "asymmetry": 0.18, "isotope": "45Sc", "quadrupole_coupling_size_MHz": 5.52, "highest_NQR_line_MHz": 1.18}, "Ga": {"Vzz_1e21_V_per_m2": -3.92, "asymmetry": 0.91, "isotope": "69Ga", "quadrupole_coupling_size_MHz": 16.2, "highest_NQR_line_MHz": 9.16}, "Bi": {"Vzz_1e21_V_per_m2": 2.21, "asymmetry": 0.16, "Vzz_axis": "along c", "isotope": "209Bi", "quadrupole_coupling_size_MHz": 22.6, "highest_NQR_line_MHz": 3.76}}}, "ground_state": {"method": "r²SCAN", "program": "dft", "energy_above_hull_meV_per_atom": 56, "magnetic_order": "none"}, "notes_on_the_results": {"notes": ["At Bi, a coarser mesh of k-points changes the gradient by 7%.", "By Löwdin's projections, Bi's p orbital along the axis of Vzz holds 1.32 electrons, and the two across it 1.34 each on average. These counts move charge from anions to cations, so they compare only between sites with like neighbours, and to about 0.03 electron. In our tests an imbalance of under 0.2 electron followed the gradient poorly.", "At Sc1, Sc2 and Ga, a coarser mesh of k-points may change the gradient by up to a quarter, or by 0.04 × 10²¹ V/m² where it is small.", "Where the asymmetry is near 1, Vzz's sign and axis say little."]}, "run_times": {"this_property": ["r²SCAN single point with electric field gradients, 2 runs (8 atoms, 800 eV cutoff): 33 s (990 k-points) and 60 s (2,080 k-points) on 16 vCPUs (AMD EPYC).", "r²SCAN single point (8 atoms, 480 k-points): 37 s on 4 vCPUs (AMD EPYC).", "Together these used 27 vCPU-minutes."]}}